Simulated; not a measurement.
{"formula": "MgAl2O4", "space_group": "Fd-3m", "property": "a dopant's or impurity's charge states, levels and formation energy", "of": {"defect": "Nb on Mg's site"}, "series": ["Guests on Mg's site in MgAl2O4 (Fd-3m)", "Nb on Mg's site in different crystals"], "results": {"r²SCAN": {"method": {"name": "r²SCAN supercell at one k-point, searched from several starting structures in PBEsol, corrected for its size, and set against HSE06's band edges, with the energies of the states that are stable or nearly so from a larger supercell of 182 atoms", "program": "VASP 6.6.1 for the supercells and the alignment of the band edges, and our DFT code for the host's permittivities, gap in HSE06 and competing phases, with our own scripts for the search, the relaxations and the size correction", "known_error": "As it's run here, against 33 measured levels of 4d and 5d metals on a site (21 in Si or Ge), this method was 0.18 eV off on average, or 14% of the gap (35% at worst), and mostly too high, where guessing mid-gap is 26% off. Any that it didn't find in the gap (5) count as at its edge. That passed our mark. The tests of the method as it's run here weren't blind: the calculation, and our rules for which values count, were refined after results on those cases had been seen, though nothing was fitted to them. Formation energies were checked only for 8 interstitial 3d metals in Si, and were 0.43 eV (16%) from measured ones on average, and mostly too low.", "formation_energies": "They are VASP's, all lowered by 0.10 eV, which is our DFT code's difference from it on single points at a charge of +2, each with its own elements. That is because VASP's PAW files here are lighter."}, "values": {"host_band_gap_in_HSE06_eV": 7.18, "stable_charges": [3, 2, 1, 0, -2], "further_charges_may_be_stable": true, "transition_levels": [{"charges": "+3/+2", "above_valence_band_eV": 3.1, "below_conduction_band_eV": 4.08}, {"charges": "+2/+1", "above_valence_band_eV": 3.89, "below_conduction_band_eV": 3.29}, {"charges": "+1/0", "above_valence_band_eV": 6.18, "below_conduction_band_eV": 1.01}, {"charges": "0/-2", "above_valence_band_eV": 7.17, "below_conduction_band_eV": 0.02}], "formation_energy_with_fermi_level_at_valence_band_top_eV": {"+3": -8.71, "+2": -5.6, "+1": -1.71, "0": 4.46, "-1": 11.63, "-2": 18.79, "-3": 26.78}, "formation_energy_with_fermi_level_in_mid_gap_eV": 1.58, "growth_for_these_energies": {"favours_the_defect": "most", "chemical_potentials_from_elements_at_0_K_eV": {"Nb": -0.27, "Mg": -2.07}, "in_equilibrium_with": ["solid NbO from the Materials Project", "solid Al₂O₃ from the Materials Project"]}, "unpaired_electrons": {"+3": 0, "+2": 1, "+1": 2, "0": 3, "-2": 3}, "capture_of_a_carrier": {"charge_before": 1, "captures": "hole", "zero_phonon_line_eV": 3.89, "relaxation_energy_eV": 1.25, "mean_phonon_energy_meV": 88, "huang_rhys_factor": 14.2, "classical_barrier_to_nonradiative_capture_eV": 1.4, "emission_peak_if_radiative_eV": 2.64, "emission_width_at_300_K_eV": 0.81}}, "bader_charges": {"method": "Bader's partition of r²SCAN's density in our DFT code, on VASP's structures and spins, in units of e. They are usually much smaller than formal charges.", "doubt": "For this defect, or for many in silicon, our DFT code warned of the partition, or left some electrons in basins without a nucleus. So all these charges may be far off.", "by_the_cell's_charge": {"+3": {"guest": 2.79, "atom_that_it_replaces": 1.75, "nearest_neighbours": [{"element": "O", "count": 4, "mean_charge": -1.4, "in_the_perfect_crystal": -1.73}]}, "+2": {"guest": 2.42, "atom_that_it_replaces": 1.75, "nearest_neighbours": [{"element": "O", "count": 4, "mean_charge": -1.51, "in_the_perfect_crystal": -1.73}]}, "+1": {"guest": 1.99, "atom_that_it_replaces": 1.75, "nearest_neighbours": [{"element": "O", "count": 4, "mean_charge": -1.6, "in_the_perfect_crystal": -1.73}]}, "0": {"guest": 1.45, "atom_that_it_replaces": 1.75, "nearest_neighbours": [{"element": "O", "count": 4, "mean_charge": -1.65, "in_the_perfect_crystal": -1.73}]}, "−2": {"guest": 0.56, "atom_that_it_replaces": 1.75, "nearest_neighbours": [{"element": "O", "count": 4, "mean_charge": -1.68, "in_the_perfect_crystal": -1.73}]}}}, "second_code": {"method": "Our DFT code repeated the stable states in r²SCAN as single points on VASP's structures and spins, with its own PAW files and its own energies of the elements. It then searched each for a lower electronic state, with the spin free and the atoms held. The structures, the band edges, any change in a larger supercell and any hydrogen-like estimate are taken from the first calculation, so those aren't checked.", "levels_above_valence_band": {"(+3/+2)": {"VASP_eV": 3.1, "dft_eV": 3.16, "difference_as_percent_of_the_gap": 0.7}, "(+2/+1)": {"VASP_eV": 3.89, "dft_eV": 3.92, "difference_as_percent_of_the_gap": 0.4}, "(+1/0)": {"VASP_eV": 6.18, "dft_eV": 6.18, "difference_as_percent_of_the_gap": 0.0}, "(0/−2)": {"VASP_eV": 7.17, "dft_eV": 7.15, "difference_as_percent_of_the_gap": -0.3}}, "formation_energy_from_the_elements_in_mid_gap": {"VASP_eV": 3.48, "dft_eV": 3.39, "difference_as_percent": -2.8}, "search_by_charge": {"+3": "It found no state more than 0.05 eV lower.", "+2": "It found no state more than 0.05 eV lower.", "+1": "It found no state more than 0.05 eV lower.", "0": "It found no state more than 0.05 eV lower.", "−2": "It found no state more than 0.05 eV lower."}}, "g0w0": {"method": "Our DFT code ran G₀W₀ from r²SCAN, without spin–orbit coupling, on the host's own cell, with a k-mesh of 3×3×3, and on the defect's closed shells, with the supercell's 84 sites and one k-point. A closed shell's quasiparticle gives the level with the atoms held, and our own code corrects that for the cell's size, taking its charge as a point. VASP's energy of the relaxation that follows is added where an electron leaves, and subtracted where one arrives. A level that takes several electrons at once is the mean of its steps. These levels weren't converged in the cell's size or checked against measurements, and a d or f level can depend strongly on the functional from which G₀W₀ starts.", "host's_gap_eV": 8.76, "levels": {"(+3/+2)": {"r²SCAN's_level_as_percent_of_HSE06's_gap": 43, "G₀W₀'s_level_above_its_valence_band_eV": 3.68, "as_percent_of_its_gap": 42, "steps": [{"from_charge": 3, "to_charge": 2, "G₀W₀'s_level_with_the_atoms_held_eV": 4.88, "r²SCAN's_relaxation_energy_eV": 1.18, "change_in_a_larger_supercell_eV": -0.02}]}}}}, "HSE06": {"method": {"name": "HSE06 supercell at one k-point, with the atoms relaxed from where r²SCAN left them after a search in PBEsol, and also from where the other hybrid did, and corrected for its size, with r²SCAN's changes of energy in a larger supercell of 182 atoms", "program": "Our DFT code, after the semilocal runs in VASP 6.6.1, with our own scripts for the search, the relaxations and the size correction", "known_error": "As it's run here, against 33 measured levels of 4d and 5d metals on a site (21 in Si or Ge), this method was 0.12 eV off on average, or 10% of the gap (32% at worst), and mostly too high, where guessing mid-gap is 26% off. Any that it didn't find in the gap (6) count as at its edge. That passed our mark. The tests of the method as it's run here weren't blind: the calculation, and our rules for which values count, were refined after results on those cases had been seen, though nothing was fitted to them."}, "values": {"host_band_gap_eV": 7.18, "stable_charges": [3, 2, 1, 0, -2], "further_charges_may_be_stable": true, "transition_levels": [{"charges": "+3/+2", "above_valence_band_eV": 3.0, "below_conduction_band_eV": 4.18}, {"charges": "+2/+1", "above_valence_band_eV": 3.81, "below_conduction_band_eV": 3.37}, {"charges": "+1/0", "above_valence_band_eV": 6.07, "below_conduction_band_eV": 1.11}, {"charges": "0/-2", "above_valence_band_eV": 7.08, "below_conduction_band_eV": 0.1}], "capture_of_a_carrier": {"charge_before": 1, "captures": "hole", "zero_phonon_line_eV": 3.81, "relaxation_energy_eV": 1.25, "mean_phonon_energy_meV": 91, "huang_rhys_factor": 13.8, "classical_barrier_to_nonradiative_capture_eV": 1.3, "emission_peak_if_radiative_eV": 2.56, "emission_width_at_300_K_eV": 0.82}}}, "DD-RSH-CAM": {"method": {"name": "DD-RSH-CAM supercell at one k-point, with the atoms relaxed from where r²SCAN left them after a search in PBEsol, and corrected for its size, with r²SCAN's changes of energy in a larger supercell of 182 atoms", "program": "Our DFT code, after the semilocal runs in VASP 6.6.1, with our own scripts for the search, the relaxations and the size correction", "known_error": "As it's run here, against 31 measured levels of 4d and 5d metals on a site (21 in Si or Ge), this method was 0.17 eV off on average, or 13% of the gap (32% at worst), and mostly too high, where guessing mid-gap is 25% off. Any that it didn't find in the gap (6) count as at its edge. That passed our mark. It gave no value for 2 more. The tests of the method as it's run here weren't blind: the calculation, and our rules for which values count, were refined after results on those cases had been seen, though nothing was fitted to them."}, "values": {"host_band_gap_eV": 9.23, "stable_charges": [3, 2, 1, 0, -1, -2, -3], "transition_levels": [{"charges": "+3/+2", "above_valence_band_eV": 4.2, "below_conduction_band_eV": 5.04}, {"charges": "+2/+1", "above_valence_band_eV": 4.97, "below_conduction_band_eV": 4.26}, {"charges": "+1/0", "above_valence_band_eV": 7.52, "below_conduction_band_eV": 1.71}, {"charges": "0/-1", "above_valence_band_eV": 8.61, "below_conduction_band_eV": 0.63}, {"charges": "-1/-2", "above_valence_band_eV": 8.63, "below_conduction_band_eV": 0.6}, {"charges": "-2/-3", "above_valence_band_eV": 9.23, "below_conduction_band_eV": 0.0}], "capture_of_a_carrier": {"charge_before": 1, "captures": "hole", "zero_phonon_line_eV": 4.97, "relaxation_energy_eV": 1.4, "mean_phonon_energy_meV": 91, "huang_rhys_factor": 15.4, "classical_barrier_to_nonradiative_capture_eV": 2.27, "emission_peak_if_radiative_eV": 3.57, "emission_width_at_300_K_eV": 0.87}}}}, "agreement": "The functionals r²SCAN, HSE06 and DD-RSH-CAM agree that this defect can turn positive (a donor level) or negative (an acceptor level), but not on its charges: in r²SCAN and HSE06 it is stable at a charge of +3, +2, +1, 0 and −2; in DD-RSH-CAM at +3, +2, +1, 0, −1, −2 and −3. A level counts here however deep it is, and needn't dope the crystal. Further charges may be stable in r²SCAN and HSE06. Of the levels that can be compared, (+1/0) differs most: r²SCAN, HSE06 and DD-RSH-CAM put it 86%, 85% and 81% of the way up their gaps, and differ by 5% of the gap. These results aren't independent: the hybrids start from r²SCAN's structures and spins, or from each other's, and try no other charge, and r²SCAN takes HSE06's band edges.", "formation_energy_from_the_elements_in_mid_gap": {"about": "The guest comes from its element at 0 K, and any atom that it replaces returns to its own, so no compound limits their chemical potentials. The Fermi level is in the middle of HSE06's gap, and each method has its own lowest charge there. The elements have r²SCAN's structures and magnetic orders in each method, but for weak moments and moves worth under 0.05 eV, and any change that r²SCAN found in a larger supercell is added in each. Unless it's noted otherwise, the r²SCAN and rev-vdW-DF2 values are VASP's, shifted by our DFT code's difference from it on single points in r²SCAN. The HSE06 value comes from the same code and supercells as its levels, with no dispersion forces. The rev-vdW-DF2 value comes from single points in VASP on r²SCAN's structures and spins, at each charge within 0.5 eV of the lowest in r²SCAN. HSE06's and rev-vdW-DF2's formation energies haven't been checked against measurements. HSE06's value rests on elemental Nb, and a hybrid is poorly suited to a metal with partly filled d bands.", "r²SCAN": {"program": "VASP, shifted towards our DFT code", "charge": 2, "energy_eV": 3.39}, "HSE06": {"program": "our DFT code", "charge": 2, "energy_eV": 3.25, "by_charge_with_fermi_level_at_valence_band_top_eV": {"+3": -6.93, "+2": -3.93, "+1": -0.12, "0": 5.95, "−2": 20.12}}, "rev-vdW-DF2": {"program": "VASP, shifted towards our DFT code", "charge": 2, "energy_eV": 3.69}, "agreement": {"on_the_sign": "they agree", "spread_eV": 0.44, "spread_as_percent_of_the_mean_size": 13}}, "explaining_quantities": {"about": "These are for the first supercell, and the charges that came out stable, except those whose energy is only an estimate. Each functional relaxes from the last one's structure, and stops once it's predicted to gain under 8 meV more (16 in r²SCAN, after its first step), so distances may be a few hundredths of an Å off its own minimum, or still the last one's. One k-point can split bonds that should be equal, by as much as 6% for a soft centre in a narrow gap, and so a splitting of that size doesn't show a real distortion. A guest's move off its site may be false too. Orbitals are Kohn–Sham ones at the supercell's one k-point, which misses the band edges, and count from that functional's own valence-band top with no correction for the cell's charge, so they aren't transition levels. The nearest atoms needn't all be bonded.", "host_band_edges_on_r²SCAN's_structure_with_the_mean_potentials_aligned": {"r²SCAN": {"valence_band_top_eV": 0.0, "conduction_band_bottom_eV": 6.2}, "HSE06": {"valence_band_top_eV": -0.86, "conduction_band_bottom_eV": 6.32}}, "host_static_permittivity_in_r²SCAN_principal_values": [8.0, 8.0, 8.0], "r²SCAN": {"moments_and_shares": "within VASP's atomic spheres", "nearest_atoms_of_the_replaced_atom_Å": {"O": [1.94, 1.94, 1.94, 1.94]}, "by_charge": {"+3": {"no_atom_moved_in_this_functional": true, "nearest_atoms_Å": {"O": [1.85, 1.85, 1.86, 1.86]}, "guest_off_its_site_Å": 0.0, "largest_move_of_a_host_atom_Å": 0.11, "the_cell's_moment_μB": 0, "highest_filled_orbital": {"eV": -0.1, "percent_on_the_guest": 0}, "lowest_empty_orbital": {"eV": 3.48, "percent_on_the_guest": 78}}, "+2": {"no_atom_moved_in_this_functional": true, "nearest_atoms_Å": {"O": [1.92, 1.93, 1.93, 1.93]}, "guest_off_its_site_Å": 0.0, "largest_move_of_a_host_atom_Å": 0.08, "the_cell's_moment_μB": 1, "moment_on_the_guest_μB": 0.79, "highest_filled_orbital": {"eV": 3.23, "percent_on_the_guest": 80}, "lowest_empty_orbital": {"eV": 3.79, "percent_on_the_guest": 80}}, "+1": {"nearest_atoms_Å": {"O": [2.02, 2.02, 2.02, 2.02]}, "guest_off_its_site_Å": 0.01, "largest_move_of_a_host_atom_Å": 0.08, "the_cell's_moment_μB": 2, "moment_on_the_guest_μB": 1.55, "highest_filled_orbital": {"eV": 3.74, "percent_on_the_guest": 84}, "lowest_empty_orbital": {"eV": 5.91, "percent_on_the_guest": 77}}, "0": {"nearest_atoms_Å": {"O": [2.0, 2.01, 2.02, 2.33]}, "guest_off_its_site_Å": 0.31, "largest_move_of_a_host_atom_Å": 0.15, "the_cell's_moment_μB": 3, "moment_on_the_guest_μB": 1.95, "highest_filled_orbital": {"eV": 4.99, "percent_on_the_guest": 67}, "lowest_empty_orbital": {"eV": 6.3, "percent_on_the_guest": 77}}, "-2": {"nearest_atoms_Å": {"O": [2.0, 2.07, 2.29, 2.3]}, "guest_off_its_site_Å": 0.43, "largest_move_of_a_host_atom_Å": 1.09, "the_cell's_moment_μB": 3, "moment_on_the_guest_μB": 1.77, "highest_filled_orbital": {"eV": 5.26, "percent_on_the_guest": 85}, "lowest_empty_orbital": {"eV": 6.26, "percent_on_the_guest": 85}}}}, "HSE06": {"moments_and_shares": "Hirshfeld's and Voronoi's, in our DFT code", "nearest_atoms_of_the_replaced_atom_Å": {"O": [1.94, 1.94, 1.94, 1.94]}, "by_charge": {"+3": {"nearest_atoms_Å": {"O": [1.83, 1.84, 1.84, 1.84]}, "guest_off_its_site_Å": 0.0, "largest_move_of_a_host_atom_Å": 0.12, "the_cell's_moment_μB": 0, "highest_filled_orbital": {"eV": -0.11, "percent_on_the_guest": 0}, "lowest_empty_orbital": {"eV": 5.0, "percent_on_the_guest": 62}}, "+2": {"nearest_atoms_Å": {"O": [1.91, 1.91, 1.91, 1.91]}, "guest_off_its_site_Å": 0.01, "largest_move_of_a_host_atom_Å": 0.09, "the_cell's_moment_μB": 1, "moment_on_the_guest_μB": 0.77, "highest_filled_orbital": {"eV": 3.31, "percent_on_the_guest": 64}, "lowest_empty_orbital": {"eV": 5.31, "percent_on_the_guest": 66}}, "+1": {"nearest_atoms_Å": {"O": [2.0, 2.0, 2.0, 2.01]}, "guest_off_its_site_Å": 0.01, "largest_move_of_a_host_atom_Å": 0.07, "the_cell's_moment_μB": 2, "moment_on_the_guest_μB": 1.57, "highest_filled_orbital": {"eV": 3.85, "percent_on_the_guest": 69}, "lowest_empty_orbital": {"eV": 7.25, "percent_on_the_guest": 56}}, "0": {"nearest_atoms_Å": {"O": [2.0, 2.0, 2.0, 2.32]}, "guest_off_its_site_Å": 0.3, "largest_move_of_a_host_atom_Å": 0.14, "the_cell's_moment_μB": 3, "moment_on_the_guest_μB": 2.14, "highest_filled_orbital": {"eV": 5.42, "percent_on_the_guest": 51}, "lowest_empty_orbital": {"eV": 7.7, "percent_on_the_guest": 51}}, "-2": {"nearest_atoms_Å": {"O": [1.99, 2.06, 2.28, 2.29]}, "guest_off_its_site_Å": 0.43, "largest_move_of_a_host_atom_Å": 1.08, "the_cell's_moment_μB": 3, "moment_on_the_guest_μB": 2.04, "highest_filled_orbital": {"eV": 5.42, "percent_on_the_guest": 60}, "lowest_empty_orbital": {"eV": 7.63, "percent_on_the_guest": 64}}}}, "DD-RSH-CAM": {"moments_and_shares": "Hirshfeld's and Voronoi's, in our DFT code", "nearest_atoms_of_the_replaced_atom_Å": {"O": [1.95, 1.95, 1.95, 1.95]}, "by_charge": {"+3": {"nearest_atoms_Å": {"O": [1.82, 1.82, 1.83, 1.83]}, "guest_off_its_site_Å": 0.0, "largest_move_of_a_host_atom_Å": 0.12, "the_cell's_moment_μB": 0, "highest_filled_orbital": {"eV": -0.12, "percent_on_the_guest": 0}, "lowest_empty_orbital": {"eV": 7.44, "percent_on_the_guest": 62}}, "+2": {"nearest_atoms_Å": {"O": [1.91, 1.92, 1.92, 1.92]}, "guest_off_its_site_Å": 0.0, "largest_move_of_a_host_atom_Å": 0.09, "the_cell's_moment_μB": 1, "moment_on_the_guest_μB": 0.78, "highest_filled_orbital": {"eV": 3.26, "percent_on_the_guest": 64}, "lowest_empty_orbital": {"eV": 7.61, "percent_on_the_guest": 66}}, "+1": {"nearest_atoms_Å": {"O": [2.01, 2.01, 2.01, 2.01]}, "guest_off_its_site_Å": 0.0, "largest_move_of_a_host_atom_Å": 0.06, "the_cell's_moment_μB": 2, "moment_on_the_guest_μB": 1.6, "highest_filled_orbital": {"eV": 3.79, "percent_on_the_guest": 70}, "lowest_empty_orbital": {"eV": 9.59, "percent_on_the_guest": 53}}, "0": {"nearest_atoms_Å": {"O": [2.01, 2.01, 2.01, 2.31]}, "guest_off_its_site_Å": 0.28, "largest_move_of_a_host_atom_Å": 0.14, "the_cell's_moment_μB": 3, "moment_on_the_guest_μB": 2.2, "highest_filled_orbital": {"eV": 5.95, "percent_on_the_guest": 54}, "lowest_empty_orbital": {"eV": 10.01, "percent_on_the_guest": 29}}, "-1": {"nearest_atoms_Å": {"O": [1.99, 2.11, 2.14, 2.32]}, "guest_off_its_site_Å": 0.3, "largest_move_of_a_host_atom_Å": 0.27, "the_cell's_moment_μB": 4, "moment_on_the_guest_μB": 2.71, "highest_filled_orbital": {"eV": 6.76, "percent_on_the_guest": 53}, "lowest_empty_orbital": {"eV": 10.06, "percent_on_the_guest": 3}}, "-2": {"nearest_atoms_Å": {"O": [1.99, 2.07, 2.3, 2.31]}, "guest_off_its_site_Å": 0.43, "largest_move_of_a_host_atom_Å": 1.08, "the_cell's_moment_μB": 3, "moment_on_the_guest_μB": 2.12, "highest_filled_orbital": {"eV": 5.87, "percent_on_the_guest": 54}, "lowest_empty_orbital": {"eV": 10.04, "percent_on_the_guest": 63}}, "-3": {"nearest_atoms_Å": {"O": [2.15, 2.21, 2.33, 2.34]}, "guest_off_its_site_Å": 0.53, "largest_move_of_a_host_atom_Å": 1.27, "the_cell's_moment_μB": 4, "moment_on_the_guest_μB": 2.73, "highest_filled_orbital": {"eV": 6.02, "percent_on_the_guest": 62}, "lowest_empty_orbital": {"eV": 10.21, "percent_on_the_guest": 2}}}}}, "structure": {"host": {"relaxed_in": "r²SCAN", "relaxed_by": "our DFT code", "origin_choice": 2, "cell": {"a": 8.085}, "sites": [["Mg", "8a", 0.125, 0.125, 0.125], ["Al", "16d", 0.5, 0.5, 0.5], ["O", "32e", 0.2636, 0.2636, 0.2636]], "starting_structure": "a measured one from the Crystallography Open Database"}, "defect_in_r²SCAN": {"supercell_vectors_Å": [[-8.085, -4.042, 4.042], [-4.042, 4.042, 8.085], [-4.042, 8.085, -4.042]], "the_16_nearest_atoms_from_the_guest_by_charge_Å": {"+3": [["O", -1.07, 1.07, -1.07], ["O", -1.06, -1.08, 1.07], ["O", 1.07, 1.08, 1.06], ["O", 1.07, -1.08, -1.06], ["O", -3.12, 0.88, 0.89], ["O", 0.89, 0.88, -3.12], ["O", -3.12, -0.9, -0.89], ["O", -0.89, -0.9, -3.12], ["O", 0.88, -0.88, 3.13], ["O", 3.13, -0.88, 0.88], ["O", -0.89, 3.13, 0.89], ["O", 0.89, 3.13, -0.89], ["O", -0.9, 0.9, 3.14], ["O", 3.14, 0.9, -0.91], ["O", -0.89, -3.16, -0.89], ["O", 0.9, -3.16, 0.9]], "+2": [["O", -1.1, 1.13, -1.1], ["O", 1.11, 1.13, 1.11], ["O", 1.11, -1.13, -1.1], ["O", -1.1, -1.13, 1.11], ["O", -3.12, -0.89, -0.89], ["O", -0.89, -0.89, -3.12], ["O", -3.12, 0.89, 0.9], ["O", 0.9, 0.89, -3.12], ["O", 0.89, -0.89, 3.13], ["O", 3.13, -0.89, 0.89], ["O", -0.89, 3.14, 0.9], ["O", 0.9, 3.14, -0.89], ["O", -0.9, 0.9, 3.14], ["O", 3.14, 0.9, -0.9], ["O", -0.89, -3.15, -0.89], ["O", 0.9, -3.15, 0.9]], "+1": [["O", -1.16, 1.17, -1.16], ["O", 1.17, -1.16, -1.16], ["O", -1.16, -1.16, 1.17], ["O", 1.17, 1.16, 1.17], ["O", -3.13, -0.9, -0.89], ["O", -0.89, -0.9, -3.13], ["O", -3.12, 0.89, 0.9], ["O", -0.89, -3.13, -0.89], ["O", 0.9, 0.89, -3.13], ["O", 0.9, 3.13, -0.89], ["O", -0.89, 3.13, 0.9], ["O", 0.9, -3.13, 0.9], ["O", -0.89, 0.89, 3.13], ["O", 3.13, 0.89, -0.89], ["O", 0.9, -0.9, 3.14], ["O", 3.14, -0.9, 0.9]], "0": [["O", 1.0, -1.42, -1.01], ["O", 1.0, 1.01, 1.42], ["O", -1.44, 1.0, -1.0], ["O", -1.35, -1.34, 1.34], ["Mg", 1.77, 1.78, -1.77], ["O", 3.02, 0.72, -0.71], ["O", 0.71, 0.71, -3.03], ["O", 0.71, 3.04, -0.71], ["Al", 2.9, -1.2, -0.85], ["Al", 2.9, 0.86, 1.2], ["Al", -1.21, 0.85, -2.9], ["Al", 0.85, -1.21, -2.91], ["Al", -1.21, 2.91, -0.85], ["Al", 0.85, 2.92, 1.21], ["O", 2.94, -1.06, 1.07], ["O", -1.07, -1.07, -2.95]], "-2": [["O", -1.4, -0.24, -1.41], ["O", 1.33, 0.86, 1.32], ["O", -1.1, -1.59, 1.23], ["O", 1.24, -1.59, -1.1], ["Al", -0.77, 2.54, -0.77], ["Mg", -1.81, 1.53, 1.9], ["Mg", 1.91, 1.52, -1.82], ["Al", -3.0, 0.48, -0.94], ["Al", -0.93, 0.48, -3.01], ["O", -0.68, 2.93, 1.17], ["O", 1.17, 2.93, -0.69], ["Al", 1.2, 2.8, 1.19], ["O", -3.15, 0.4, 0.98], ["O", 0.99, 0.4, -3.16], ["O", -0.79, 0.51, 3.25], ["O", 3.25, 0.51, -0.79]]}}}, "notes": {"on all the methods": ["Charges from +3 to −3 were calculated, in a supercell of 84 atoms whose images lie 9.9 Å apart. There, at one mean-value k-point, away from Γ, VASP relaxed 86 defect structures with PBEsol, and then, with r²SCAN, the best at each charge that the defect held. A relaxation stops, often at its first step in the second functional, once it is predicted to gain under 4 meV more in the first or 8 meV in the second (16 after its first step), and that gain is counted. One that runs out of steps may have up to 50 meV left. The size correction (after Kumagai and Oba) uses a static permittivity of 8.0. Of the structures in PBEsol, 40 began from random distortions, at charges of +3, +2, +1, 0, −1 and −2. Where PBEsol left other forms near the best there, the lowest few were relaxed in r²SCAN too. Last, nine in PBEsol began from the best structure of a nearby charge. That stage, with its finds carried to nearby charges, lowered the first supercell's own state by 0.13 eV at 0.", "Only the nearest neighbours are listed, so longer bonds may be left out.", "Every value leaves out spin–orbit coupling, which in r²SCAN hardly changes the host's gap.", "The host was relaxed with its symmetry kept. On a coarser k-mesh that both codes took, VASP's gap with the supercell's PAW files differs from our DFT code's in HSE06 by −0.018 eV (−0.3%), and in DD-RSH-CAM by −0.079 eV (−0.9%). The conduction-band bottom is set by our DFT code's gap, so depths below it from VASP's cells would change by as much against VASP's own.", "DD-RSH-CAM's share of exact exchange comes from the electronic permittivity in r²SCAN, and wasn't made self-consistent. Fitted to the screening in the random-phase approximation on r²SCAN's bands, its inverse range is 1.50 Å⁻¹.", "The search can still miss a lower structure. In 91 settled defects of a random sample, twelve further random starting structures at each charge that they held lowered the least energy at some Fermi level by over 0.1 eV in 11, in r²SCAN's first supercell. The median of those falls was 0.4 eV (17% of the gap), and the largest 1.9 eV. Counting unstable charges too, 27 of 424 states fell by over 0.1 eV. This record's values include no such further random structures.", "At a charge of 0, the stage with random starts replaced the search's earlier state, for a gain of under 0.5 eV. That earlier state didn't go on to any larger supercell or hybrid, where it could be the lower. ", "To scale any error here, 0.1 eV is 1.4% of this crystal's gap in HSE06. The tests and other runs of ours that the methods' notes cite mostly used earlier builds of the programs."], "on r²SCAN": ["Aligned by the mean electrostatic potential, HSE06's valence-band top lies 0.86 eV below r²SCAN's, and its conduction-band bottom 0.11 eV above r²SCAN's, whose gap is 6.20 eV with the supercell's settings. Unless it is said below, a deep level stays put while those edges move, so its depth changes by that edge's shift.", "With r²SCAN, VASP also relaxed the states that are stable or nearly so in a larger supercell, of 182 atoms whose images lie 12.8 Å apart, and corrected them likewise. That changed their energies by +0.05 eV at +3, +0.03 eV at +2, +0.01 eV at +1, −0.03 eV at 0, −0.04 eV at −1 and +0.18 eV at −2. The results include those changes, while the structures and the relaxation that follows a capture are the first cell's. Any other charge takes the change of the nearest one that was repeated. Counting from the valence-band top, the first cell alone gave (+3/+2) at 3.13 eV; (+2/+1) at 3.90 eV; (+1/0) at 6.22 eV; (0/−2) at 7.06 eV. A still larger cell might move (0/−2) by up to as much again, either way.", "The level (0/−2) takes more than one electron at once, but there the charge −1 lies 0.00 eV higher, so near that a negative U isn't shown.", "At a charge of +3, it has 4 O at 1.85 Å, where Mg had 4 O at 1.94 Å. At a charge of +2, with one unpaired electron and 90% of the atoms' spin on one Nb, it has 4 O at 1.93 Å, where Mg had 4 O at 1.94 Å. At a charge of +1, with two unpaired electrons and 92% of the atoms' spin on one Nb, it has 4 O at 2.02 Å, where Mg had 4 O at 1.94 Å. At a charge of 0, with three unpaired electrons and 87% of the atoms' spin on one Nb, it has 4 O at 2.00 to 2.33 Å, where Mg had 4 O at 1.94 Å, and lies 0.3 Å off the site. At a charge of −2, with three unpaired electrons and 83% of the atoms' spin on one Nb, it has 4 O at 2.00 to 2.30 Å, where Mg had 4 O at 1.94 Å, and lies 0.4 Å off the site, and one O atom has moved 1.1 Å off its site.", "At a charge of +1 the defect can capture a hole from the valence-band top, which frees 3.89 eV. The atoms then move, by 1.1 amu^½ Å in mass-weighted distance, and give 1.25 eV to phonons, so the emission peaks at 2.64 eV. Of that relaxation, 0.46 eV is the correction for the cell's size, mostly for the ions' polarisation beyond it. The motion and its forces are only those within the cell. By the forces that set off that motion, the phonons' mean energy is 88 meV, and so the Huang–Rhys factor is 14. That makes the band 0.78 eV wide at half its height in the cold, and 0.81 eV at 300 K. The two states' parabolas cross 1.4 eV up, which is the classical barrier to capture without light. Any error in HSE06's gap passes into these energies. Stiff modes rule the phonons' mean energy, so the Huang–Rhys factor is a lower bound. This isn't the light of a transition within Nb's own d or f shells, which wasn't calculated. The hole is taken from its band's edge, though by this method it first traps itself in this crystal, by 0.67 eV, which would lower the zero-phonon line by as much. In our tests of an earlier version of this method in GaN, emission peaks were 0.15 to 0.9 eV too low, or 4 to 26% of its gap.", "Where Nb has a partly filled d or f shell, its levels are less sure, since r²SCAN misplaces such a shell. That near the conduction-band bottom, and at so high a charge, (0/−2) may not lie in the gap at all, given the error of the correction for the cell's size.", "O₂ is taken as no richer than at 1000 K and 1 bar, and all else is at 0 K. With the Fermi level less than 2.90 eV above the valence-band top its energy is below zero, so it would form until it had pushed the Fermi level back.", "At a charge of −3, where it isn't stable, the last carriers may be the band's own, which only so small a cell holds near the defect. The size correction reaches 2.8 eV in the first supercell, so the energy at a charge of +3 is less sure. The level (0/−2) lies inside r²SCAN's own conduction band, and would leave the gap if it moved with that edge to HSE06's. By this method, the last two electrons at a charge of −2 leave the spin as it was, and this Nb's bonds about as long. So they may be a pair that the perfect crystal would trap too, which wasn't calculated, and that charge may not be the defect's own. HSE06 often makes so wide a gap too narrow, by a few tenths of an eV or, in the widest, by over 2 eV, so levels may lie further from one edge or both than is given, and one just inside the true gap may be missed. The edges' error also passes into the formation energies of charged states, and of those with a shallow or localised carrier.", "The chemical potentials rest on energies at 0 K in r²SCAN, by our DFT code, of the elements, the host and any competing phases, each relaxed within its symmetry and searched for lower magnetic states in small cells. Those phases were picked from lists of known and predicted crystals by earlier calculations and learned potentials' estimates, so one may have been missed. Unmeasured cells that seem to be only the host with a little of the guest weren't counted.", "The formation energy depends only on the difference between the two chemical potentials, and other pairs may give the same."], "on HSE06": ["Our DFT code then relaxed the perfect cell and eight of the defect's structures in HSE06, on the same lattice. The perfect cell's atoms hardly moved. The valence-band top and the gap of 7.18 eV are HSE06's by our DFT code for the crystal's own cell, whose atoms were relaxed likewise, but on a k-mesh and with its symmetry kept. That hardly changed the gap.", "At each structure's end our DFT code searched for a lower electronic state, with the net spin free. The atoms were held in that search, so it can miss a state that is lower only once they have moved. For the states that count it found none more than 0.03 eV lower.", "At a charge of −3 the defect was also relaxed from the structure and spin that it has in DD-RSH-CAM, which gave the state that counts, whose gain on relaxing is from there.", "With r²SCAN, VASP also relaxed the states that are stable or nearly so in a larger supercell, of 182 atoms whose images lie 12.8 Å apart, and corrected them likewise. That changed their energies by +0.05 eV at +3, +0.03 eV at +2, +0.01 eV at +1, −0.03 eV at 0, −0.04 eV at −1 and +0.18 eV at −2. HSE06 wasn't run in that cell, and its energies at those charges are given the same changes. A still larger cell might move a level by up to as much again, either way. Any other charge takes the change of the nearest one that was repeated.", "As the Fermi level rises through the gap, the defect's charge goes from +3 to +2, then +1, then 0, then −2. (+3/+2) lies 3.00 eV above the valence-band top and 4.18 eV below the conduction-band bottom. (+2/+1) lies 3.81 eV above the valence-band top and 3.37 eV below the conduction-band bottom. (+1/0) lies 6.07 eV above the valence-band top and 1.11 eV below the conduction-band bottom. (0/−2) lies 7.08 eV above the valence-band top and 0.10 eV below the conduction-band bottom. It takes more than one electron at once, but there the charge −1 lies 0.04 eV higher, so near that a negative U isn't shown.", "Counting from the valence-band top, the study from r²SCAN's energies, in the same gap, has (+3/+2) at 3.10 eV; (+2/+1) at 3.89 eV; (+1/0) at 6.18 eV; (0/−2) at 7.16 eV.", "At a charge of +3, it has 4 O at 1.84 Å, where Mg had 4 O at 1.94 Å. At a charge of +2, with one unpaired electron and 77% of the atoms' spin on one Nb, it has 4 O at 1.91 Å, where Mg had 4 O at 1.94 Å. At a charge of +1, with two unpaired electrons and 79% of the atoms' spin on one Nb, it has 4 O at 2.00 Å, where Mg had 4 O at 1.94 Å. At a charge of 0, with three unpaired electrons and 71% of the atoms' spin on one Nb, it has 4 O at 2.00 to 2.32 Å, where Mg had 4 O at 1.94 Å, and lies 0.3 Å off the site. At a charge of −2, with three unpaired electrons and 68% of the atoms' spin on one Nb, it has 4 O at 1.99 to 2.29 Å, where Mg had 4 O at 1.94 Å, and lies 0.4 Å off the site, and one O atom has moved 1.1 Å off its site.", "The defect's own relaxation in HSE06 gained 0.03 eV at +3, 0.01 eV at +2, 0.01 eV at +1, 0.01 eV at 0, 0.00 eV at −1, 0.01 eV at −2 and 0.03 eV at −3.", "At a charge of +1 the defect can capture a hole from the valence-band top, which frees 3.81 eV. The atoms then move, by 1.2 amu^½ Å in mass-weighted distance, and give 1.25 eV to phonons, so the emission peaks at 2.56 eV. Of that relaxation, 0.49 eV is the correction for the cell's size, mostly for the ions' polarisation beyond it. The motion and its forces are only those within the cell. By the forces that set off that motion, the phonons' mean energy is 91 meV, and so the Huang–Rhys factor is 14. That makes the band 0.79 eV wide at half its height in the cold, and 0.82 eV at 300 K. The two states' parabolas cross 1.3 eV up, which is the classical barrier to capture without light. Any error in HSE06's gap passes into these energies. Stiff modes rule the phonons' mean energy, so the Huang–Rhys factor is a lower bound. This isn't the light of a transition within Nb's own d or f shells, which wasn't calculated. This hybrid's light, as it's calculated here, wasn't checked against measurement.", "Where Nb has a partly filled d or f shell, its levels are less sure, since its starting structures and spins come from semilocal functionals, and a hybrid too can misplace such a shell. That near the conduction-band bottom, and at so high a charge, (0/−2) may not lie in the gap at all, given the error of the correction for the cell's size.", "In the study in r²SCAN, the last two electrons at a charge of −2 leave the spin as it was, and this Nb's bonds about as long. So they may be a pair that the perfect crystal would trap too, which wasn't calculated, and that charge may not be the defect's own. HSE06 often makes so wide a gap too narrow, by a few tenths of an eV or, in the widest, by over 2 eV, so levels may lie further from one edge or both than is given, and one just inside the true gap may be missed."], "on DD-RSH-CAM": ["Our DFT code then relaxed the perfect cell and nine of the defect's structures in DD-RSH-CAM, on the same lattice. The perfect cell's atoms moved by up to 0.01 Å, which gained 0.05 eV, and the defect's structures were given the same moves beforehand. The valence-band top and the gap of 9.24 eV are DD-RSH-CAM's by our DFT code for the crystal's own cell, whose atoms were relaxed likewise, but on a k-mesh and with its symmetry kept. That narrowed the gap by 0.02 eV. DD-RSH-CAM's share of exact exchange falls from 100% at short range to 34% at long range, which is the inverse of the crystal's electronic permittivity, and is half way between at 0.3 Å.", "At each structure's end our DFT code searched for a lower electronic state, with the net spin free. The atoms were held in that search, so it can miss a state that is lower only once they have moved. At a charge of −3 the state that counts is that search's, with four unpaired electrons, and lies 0.46 eV below the state with two unpaired electrons from which the search began, which is part of its gain on relaxing.", "With r²SCAN, VASP also relaxed the states that are stable or nearly so in a larger supercell, of 182 atoms whose images lie 12.8 Å apart, and corrected them likewise. That changed their energies by +0.05 eV at +3, +0.03 eV at +2, +0.01 eV at +1, −0.03 eV at 0, −0.04 eV at −1 and +0.18 eV at −2. DD-RSH-CAM wasn't run in that cell, and its energies at those charges are given the same changes. A still larger cell might move a level by up to as much again, either way. Any other charge takes the change of the nearest one that was repeated.", "As the Fermi level rises through the gap, the defect's charge goes from +3 to +2, then +1, then 0, then −1, then −2, then −3. (+3/+2) lies 4.20 eV above the valence-band top and 5.04 eV below the conduction-band bottom. (+2/+1) lies 4.97 eV above the valence-band top and 4.26 eV below the conduction-band bottom. (+1/0) lies 7.52 eV above the valence-band top and 1.71 eV below the conduction-band bottom. (0/−1) lies 8.61 eV above the valence-band top and 0.63 eV below the conduction-band bottom. (−1/−2) lies 8.63 eV above the valence-band top and 0.60 eV below the conduction-band bottom. (−2/−3) lies 9.23 eV above the valence-band top and 0.00 eV below the conduction-band bottom.", "Counting from the valence-band top, the study from r²SCAN's energies, in HSE06's gap of 7.2 eV, has (+3/+2) at 3.10 eV; (+2/+1) at 3.89 eV; (+1/0) at 6.18 eV; (0/−2) at 7.16 eV. That puts (+3/+2) 4.08 eV, (+2/+1) 3.29 eV, (+1/0) 1.01 eV and (0/−2) 0.02 eV below HSE06's conduction-band bottom.", "At a charge of +3, it has 4 O at 1.82 Å, where Mg had 4 O at 1.95 Å. At a charge of +2, with one unpaired electron and 78% of the atoms' spin on one Nb, it has 4 O at 1.92 Å, where Mg had 4 O at 1.95 Å. At a charge of +1, with two unpaired electrons and 80% of the atoms' spin on one Nb, it has 4 O at 2.01 Å, where Mg had 4 O at 1.95 Å. At a charge of 0, with three unpaired electrons and 73% of the atoms' spin on one Nb, it has 4 O at 2.01 to 2.31 Å, where Mg had 4 O at 1.95 Å, and lies 0.3 Å off the site. At a charge of −1, with four unpaired electrons and 68% of the atoms' spin on one Nb, it has 4 O at 1.99 to 2.32 Å, where Mg had 4 O at 1.95 Å, and lies 0.3 Å off the site.", "The defect's own relaxation in DD-RSH-CAM gained 0.12 eV at +3, 0.03 eV at +2, 0.02 eV at +1, 0.03 eV at 0, 0.01 eV at −1, 0.02 eV at −2 and 0.65 eV at −3.", "At a charge of +1 the defect can capture a hole from the valence-band top, which frees 4.97 eV. The atoms then move, by 1.2 amu^½ Å in mass-weighted distance, and give 1.40 eV to phonons, so the emission peaks at 3.57 eV. Of that relaxation, 0.51 eV is the correction for the cell's size, mostly for the ions' polarisation beyond it. The motion and its forces are only those within the cell. By the forces that set off that motion, the phonons' mean energy is 91 meV, and so the Huang–Rhys factor is 15. That makes the band 0.84 eV wide at half its height in the cold, and 0.87 eV at 300 K. The two states' parabolas cross 2.3 eV up, which is the classical barrier to capture without light. Any error in DD-RSH-CAM's gap passes into these energies. Stiff modes rule the phonons' mean energy, so the Huang–Rhys factor is a lower bound. This isn't the light of a transition within Nb's own d or f shells, which wasn't calculated. This hybrid's light, as it's calculated here, wasn't checked against measurement.", "Where Nb has a partly filled d or f shell, its levels are less sure, since its starting structures and spins come from semilocal functionals, and a hybrid too can misplace such a shell. That near the conduction-band bottom, and at so high a charge, (−2/−3) may not lie in the gap at all, given the error of the correction for the cell's size.", "The charge −1 is stable by only 0.01 eV, which is within this method's error, so it may not be stable at all. In our tests on oxides of Zn, Cd or main-group metals, DD-RSH-CAM's gap was usually wider than the measured one, in nine of them by 0.7 eV on average. So this gap may be too wide, and levels may lie nearer one edge or both than is given."]}, "run_times": ["HSE06 single point, with a search for lower states, in our DFT code, 2 runs (84 atoms): 163 to 971 s each on 8 vCPUs (AMD EPYC).", "HSE06 relaxation, with a search for lower states, in our DFT code, 9 runs (84 atoms): 75 to 2,130 s each on 8 vCPUs (AMD EPYC, Intel Xeon).", "HSE06 band edges of the host in our DFT code (14 atoms): 12 s on 16 vCPUs (AMD EPYC).", "HSE06 relaxation of the host's own cell in our DFT code (14 atoms): 20 s on 8 vCPUs (AMD EPYC).", "HSE06 band edges of the host in our DFT code (14 atoms): 80 s on 8 vCPUs (Intel Xeon).", "DD-RSH-CAM single point, with a search for lower states, in our DFT code, 2 runs (84 atoms): 335 to 1,527 s each on 8 vCPUs (AMD EPYC).", "DD-RSH-CAM relaxation, with a search for lower states, in our DFT code, 11 runs (84 atoms): 305 to 10,623 s each on 8 vCPUs (AMD EPYC, Intel Xeon).", "DD-RSH-CAM band edges of the host in our DFT code (14 atoms): 18 s on 16 vCPUs (AMD EPYC).", "DD-RSH-CAM relaxation of the host's own cell in our DFT code (14 atoms): 108 s on 8 vCPUs (Intel Xeon).", "DD-RSH-CAM band edges of the host in our DFT code (14 atoms): 52 s on 8 vCPUs (AMD EPYC).", "HSE06 single point of a reference in our DFT code, 2 runs (1 to 2 atoms): 20 to 24 s each on 8 vCPUs (AMD EPYC).", "r²SCAN single point, with a search for lower states, in our DFT code, 6 runs (84 atoms): 33 to 99 s each on 8 vCPUs (AMD EPYC).", "r²SCAN single point of a reference in our DFT code, 2 runs (1 to 2 atoms): 4 to 5 s each on 8 vCPUs (AMD EPYC).", "G₀W₀ of the host in our DFT code (14 atoms): 7 s on 16 vCPUs (AMD EPYC).", "G₀W₀ of a doped supercell in our DFT code (84 atoms): 119 s on 16 vCPUs (Intel Xeon)."]}